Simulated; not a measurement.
{"material": "amorphous Al₀.₇Y₀.₃O₁.₅ on GaN", "family": "amorphous insulators on GaN and silicon carbide", "design": {"channel": "GaN", "host": "Al", "guest": "Y", "share": 0.3, "nitrogen": 0}, "what": "one cell of amorphous Al₀.₇Y₀.₃O₁.₅", "formula": "Al32Y14O69", "method": "Quenched from the melt with the learned potential PET-MAD, which also gave the vibrations, and relaxed with its cell in r²SCAN (our DFT code). The gap with vibrations is from one snapshot, so its difference from the gap at rest is noisy. A gap is at Γ. It passes over one filled level for every 20 anions, and up to as many empty ones that are spread over fewer than ten atoms. Our DFT code is version 0.2.0, and VASP is version 6.6.1, in our patched build r10. PET-MAD gives forces in two ways, as the gradient of its energy and by a quicker direct prediction, which needn't agree with it. This cell was quenched with the gradient, and the glasses in the method's own check against measurements with the direct forces. The optical permittivity is from r²SCAN in VASP.", "check_against_measurements": {"summary": "Barriers for holes were compared with 18 photoemission values from three groups, mostly of simple oxides on GaN. A change of insulator within one group's values was 0.63 eV off, against 1.03 eV for predicting no change, but among the metal oxides alone it was hardly better than predicting no change. Barriers for electrons failed the same check (1.6 eV off, no better than no change), and oxynitrides, the interface's own dipole and the other properties are unchecked.", "properties": {"barrier for holes": {"bar": "missed, with an error in a change of 0.63 eV, where 0.5 was allowed and predicting no change gives 1.03", "least_change_taken_as_resolved": "0.65 eV"}}, "failed": {"barrier for electrons": "an error in a change of 1.63 eV, against a bar of 0.50 and 1.60 for predicting no change"}}, "known_limit": "Against 12 measured cases on GaN and SiC, ten of this method's conduction edges were within about 0.8 eV, as often high as low. MgO's was about 3 eV too low, and that of an oxide of Al and Ti 1.5 eV too high. So a change in the barrier for electrons between insulators was no better than predicting none.", "caveats": ["By our own rule, a cell is partly crystallised if its cations' strongest Bragg peak is over half a perfect crystal's. Glassy ones have 0.15 to 0.4 of it, and some lie between.", "The hybrid's gaps of these glasses can miss those of real films by about 2 eV either way. Silica's is 9.9 eV against a measured 8.9 (Afanas'ev and Stesmans, 2000), and MgO's barriers on GaN are 2.3 eV for holes and 0.1 for electrons, against a measured 1.2 and 2.8 (Supardan and colleagues, 2019)."], "quench_ps": 14.1, "partly_crystallised": false, "density_g_cm3": 3.788, "optical_permittivity_zz": 3.056, "gap_ev": {"r2scan": 4.493, "hse06": 5.536, "dielectric_dependent_pbe0": 7.018, "dielectric_dependent_pbe0_with_vibrations": 6.801}, "cations": {"Al": {"anions_around": 4.594, "median_bond_angstrom": 1.793}, "Y": {"anions_around": 6.643, "median_bond_angstrom": 2.308}}, "largest_force_left_ev_angstrom": 0.05, "structure_from_learned_potential": {"lattice_angstrom": [[11.224, 0.0, 0.0], [0.0, 11.224, 0.0], [0.0, 0.0, 11.224]], "sites_fractional": [["O", 0.1763, 0.1095, 0.7698], ["Al", 0.8882, 0.4067, 0.8478], ["O", 0.135, 0.0303, 0.511], ["O", 0.0046, 0.3557, 0.4995], ["Al", 0.7653, 0.9688, 0.62], ["O", 0.4358, 0.1515, 0.2267], ["Y", 0.4414, 0.9648, 0.1688], ["Y", 0.496, 0.7716, 0.5222], ["Al", 0.9108, 0.7895, 0.0244], ["O", 0.2937, 0.3286, 0.8782], ["O", 0.0048, 0.1867, 0.6644], ["Al", 0.0801, 0.217, 0.1683], ["O", 0.1312, 0.3482, 0.0987], ["Y", 0.3204, 0.2417, 0.064], ["O", 0.6565, 0.2496, 0.124], ["Y", 0.5413, 0.6303, 0.9848], ["Al", 0.2848, 0.7538, 0.3174], ["Al", 0.0581, 0.0912, 0.3853], ["O", 0.6397, 0.787, 0.9124], ["Y", 0.1671, 0.714, 0.9722], ["O", 0.439, 0.8095, 0.331], ["O", 0.7539, 0.3333, 0.8855], ["O", 0.9792, 0.7482, 0.8921], ["O", 0.0321, 0.331, 0.862], ["O", 0.6921, 0.0925, 0.8518], ["Y", 0.1863, 0.8417, 0.575], ["O", 0.3956, 0.0627, 0.0003], ["O", 0.1408, 0.5415, 0.8801], ["Al", 0.3171, 0.5556, 0.5282], ["O", 0.7673, 0.9559, 0.464], ["O", 0.3837, 0.9281, 0.5834], ["Al", 0.8021, 0.5384, 0.103], ["O", 0.8431, 0.3547, 0.6877], ["O", 0.6207, 0.8979, 0.6485], ["O", 0.7443, 0.8997, 0.2156], ["O", 0.0501, 0.985, 0.27], ["O", 0.0956, 0.466, 0.3245], ["Al", 0.5708, 0.2259, 0.2543], ["Y", 0.2925, 0.9787, 0.8496], ["O", 0.4685, 0.343, 0.679], ["O", 0.4845, 0.5616, 0.5205], ["Al", 0.8021, 0.5222, 0.6543], ["Al", 0.1553, 0.3752, 0.4494], ["O", 0.6611, 0.4887, 0.0479], ["Al", 0.0224, 0.8299, 0.2835], ["Al", 0.5003, 0.0096, 0.6445], ["Y", 0.1701, 0.4281, 0.74], ["O", 0.5547, 0.776, 0.1282], ["O", 0.7961, 0.6969, 0.0794], ["O", 0.3019, 0.6042, 0.2699], ["O", 0.2637, 0.8722, 0.2015], ["Al", 0.0703, 0.46, 0.9992], ["O", 0.9109, 0.4744, 0.0016], ["O", 0.8375, 0.5501, 0.5047], ["Al", 0.551, 0.7163, 0.2705], ["Al", 0.5471, 0.0831, 0.9267], ["O", 0.5153, 0.6968, 0.7209], ["O", 0.3631, 0.6844, 0.9344], ["O", 0.0296, 0.8182, 0.1256], ["O", 0.1729, 0.1105, 0.106], ["Al", 0.4152, 0.4709, 0.295], ["Al", 0.3619, 0.6851, 0.7794], ["O", 0.2277, 0.265, 0.5616], ["Al", 0.0344, 0.1769, 0.8198], ["Al", 0.1464, 0.9529, 0.1262], ["O", 0.7705, 0.6851, 0.7055], ["O", 0.6076, 0.9988, 0.0537], ["O", 0.6542, 0.7341, 0.3899], ["O", 0.2576, 0.7992, 0.7569], ["Y", 0.0102, 0.6146, 0.4629], ["O", 0.8338, 0.9084, 0.7447], ["Y", 0.6726, 0.4934, 0.4135], ["O", 0.1204, 0.226, 0.3255], ["Al", 0.4365, 0.3544, 0.8341], ["Al", 0.6847, 0.8493, 0.0635], ["O", 0.134, 0.77, 0.3755], ["Y", 0.9165, 0.3437, 0.3227], ["O", 0.1189, 0.5763, 0.1015], ["O", 0.9421, 0.0963, 0.9062], ["O", 0.339, 0.5509, 0.6946], ["Al", 0.6567, 0.7786, 0.7586], ["O", 0.3208, 0.4256, 0.4234], ["Al", 0.8243, 0.0071, 0.8672], ["Al", 0.512, 0.518, 0.6798], ["O", 0.5278, 0.2585, 0.9244], ["Al", 0.9285, 0.7064, 0.7491], ["O", 0.8222, 0.9201, 0.0019], ["Al", 0.8994, 0.2611, 0.5702], ["O", 0.767, 0.3003, 0.4586], ["O", 0.1813, 0.9092, 0.9801], ["O", 0.5395, 0.5636, 0.2681], ["O", 0.0229, 0.7373, 0.6244], ["Al", 0.7688, 0.8392, 0.357], ["O", 0.9053, 0.7657, 0.3583], ["O", 0.5287, 0.347, 0.3493], ["Al", 0.1987, 0.4928, 0.2046], ["O", 0.1638, 0.5108, 0.5528], ["O", 0.5124, 0.4909, 0.8449], ["O", 0.6558, 0.4697, 0.6393], ["O", 0.3384, 0.405, 0.1755], ["Y", 0.779, 0.0856, 0.1419], ["O", 0.5461, 0.1341, 0.5656], ["O", 0.8071, 0.4881, 0.2526], ["Al", 0.6511, 0.341, 0.9988], ["O", 0.4716, 0.0413, 0.7916], ["O", 0.9181, 0.145, 0.4275], ["Al", 0.7581, 0.1288, 0.445], ["O", 0.3079, 0.7104, 0.495], ["O", 0.7785, 0.1274, 0.6103], ["O", 0.9235, 0.5411, 0.76], ["Y", 0.6711, 0.2588, 0.7175], ["O", 0.6762, 0.1251, 0.3126], ["Y", 0.4217, 0.2671, 0.505], ["Al", 0.1469, 0.1438, 0.6177], ["O", 0.9262, 0.2103, 0.1753]]}, "structure_after_r2scan": {"lattice_angstrom": [[11.483, 0.061, 0.002], [0.061, 10.929, 0.115], [0.002, 0.115, 11.222]], "sites_fractional": [["O", 0.1752, 0.109, 0.7723], ["Al", 0.8885, 0.4087, 0.8486], ["O", 0.1307, 0.0259, 0.5149], ["O", 0.0033, 0.3664, 0.4979], ["Al", 0.7697, 0.9622, 0.6211], ["O", 0.4415, 0.1488, 0.2258], ["Y", 0.4424, 0.9606, 0.167], ["Y", 0.4928, 0.7771, 0.5198], ["Al", 0.9127, 0.7917, 0.0258], ["O", 0.2996, 0.323, 0.8787], ["O", 0.0081, 0.1902, 0.664], ["Al", 0.0807, 0.217, 0.1707], ["O", 0.1332, 0.3503, 0.0995], ["Y", 0.32, 0.239, 0.0669], ["O", 0.6562, 0.2523, 0.125], ["Y", 0.5309, 0.6281, 0.9939], ["Al", 0.283, 0.754, 0.3209], ["Al", 0.0558, 0.0887, 0.388], ["O", 0.6335, 0.7821, 0.9139], ["Y", 0.1635, 0.7172, 0.9612], ["O", 0.4385, 0.8082, 0.3293], ["O", 0.7576, 0.332, 0.8859], ["O", 0.9771, 0.7527, 0.8922], ["O", 0.0322, 0.3321, 0.8627], ["O", 0.6927, 0.0867, 0.8452], ["Y", 0.1747, 0.8333, 0.5757], ["O", 0.3983, 0.0604, 0.9989], ["O", 0.1394, 0.54, 0.8749], ["Al", 0.3173, 0.5553, 0.5272], ["O", 0.7711, 0.9513, 0.4657], ["O", 0.3932, 0.9394, 0.5816], ["Al", 0.8009, 0.5382, 0.1006], ["O", 0.844, 0.3574, 0.6875], ["O", 0.6255, 0.8993, 0.6533], ["O", 0.7449, 0.8993, 0.2158], ["O", 0.0507, 0.9841, 0.2725], ["O", 0.0979, 0.4695, 0.3219], ["Al", 0.5725, 0.2242, 0.2554], ["Y", 0.2991, 0.9782, 0.8479], ["O", 0.4675, 0.3417, 0.678], ["O", 0.4811, 0.5614, 0.5191], ["Al", 0.7962, 0.5278, 0.6568], ["Al", 0.1547, 0.3753, 0.4481], ["O", 0.6641, 0.4922, 0.0423], ["Al", 0.0217, 0.8257, 0.2835], ["Al", 0.5092, 0.0139, 0.6467], ["Y", 0.1775, 0.4215, 0.7415], ["O", 0.5576, 0.7766, 0.1298], ["O", 0.7983, 0.7002, 0.0802], ["O", 0.3026, 0.6042, 0.268], ["O", 0.2636, 0.874, 0.2061], ["Al", 0.0687, 0.4617, 0.9977], ["O", 0.9123, 0.4741, 0.0046], ["O", 0.8298, 0.5547, 0.5061], ["Al", 0.5508, 0.715, 0.2726], ["Al", 0.5504, 0.0819, 0.9253], ["O", 0.5077, 0.6983, 0.7179], ["O", 0.3598, 0.6875, 0.9336], ["O", 0.0299, 0.8219, 0.1244], ["O", 0.175, 0.1113, 0.1093], ["Al", 0.4131, 0.4699, 0.2951], ["Al", 0.3601, 0.6822, 0.7789], ["O", 0.2266, 0.2623, 0.5613], ["Al", 0.0348, 0.1754, 0.8202], ["Al", 0.1486, 0.9512, 0.1268], ["O", 0.7606, 0.6912, 0.7028], ["O", 0.6094, 0.9997, 0.0535], ["O", 0.6523, 0.7321, 0.3898], ["O", 0.2549, 0.798, 0.7531], ["Y", 0.0038, 0.6067, 0.4685], ["O", 0.8486, 0.9041, 0.7429], ["Y", 0.6725, 0.4909, 0.4144], ["O", 0.1185, 0.2265, 0.3287], ["Al", 0.4391, 0.3495, 0.8334], ["Al", 0.6873, 0.8462, 0.0637], ["O", 0.1312, 0.7626, 0.3764], ["Y", 0.9175, 0.3457, 0.3209], ["O", 0.1204, 0.5806, 0.0963], ["O", 0.9401, 0.0955, 0.9038], ["O", 0.3384, 0.5487, 0.6932], ["Al", 0.6432, 0.7718, 0.7605], ["O", 0.32, 0.4235, 0.4239], ["Al", 0.8261, 0.006, 0.8637], ["Al", 0.5093, 0.5157, 0.678], ["O", 0.535, 0.2565, 0.9229], ["Al", 0.9152, 0.7229, 0.7495], ["O", 0.8194, 0.9209, 0.0005], ["Al", 0.9015, 0.2652, 0.5706], ["O", 0.7705, 0.3041, 0.4601], ["O", 0.1864, 0.9132, 0.9798], ["O", 0.537, 0.5597, 0.2638], ["O", 0.0141, 0.7385, 0.6241], ["Al", 0.7695, 0.8345, 0.3571], ["O", 0.905, 0.7606, 0.3557], ["O", 0.5254, 0.3426, 0.3527], ["Al", 0.1996, 0.4948, 0.2017], ["O", 0.1667, 0.5117, 0.5536], ["O", 0.5081, 0.4915, 0.8456], ["O", 0.6534, 0.471, 0.643], ["O", 0.338, 0.4042, 0.1752], ["Y", 0.7791, 0.0874, 0.1415], ["O", 0.5592, 0.1403, 0.567], ["O", 0.8025, 0.488, 0.2516], ["Al", 0.6532, 0.3415, 0.995], ["O", 0.4739, 0.0449, 0.7917], ["O", 0.92, 0.1471, 0.4299], ["Al", 0.7623, 0.1297, 0.4471], ["O", 0.3083, 0.7157, 0.4927], ["O", 0.7854, 0.1247, 0.6119], ["O", 0.9111, 0.5499, 0.7647], ["Y", 0.6755, 0.2598, 0.7144], ["O", 0.6823, 0.1274, 0.3148], ["Y", 0.4195, 0.2602, 0.5058], ["Al", 0.1459, 0.1408, 0.6195], ["O", 0.9296, 0.2101, 0.1757]]}, "run_times": ["r²SCAN and HSE06 on the channel's crystal in our DFT code (4 atoms): 11 s on 16 vCPUs (Intel Xeon).", "melt and quench of the insulator on the channel with PET-MAD, 10 runs (302 atoms): 1,193 to 2,043 s each on 16 vCPUs (AMD EPYC).", "r²SCAN relaxation of the stack in our DFT code, 10 runs (392 atoms): 319 to 809 s each on 16 vCPUs (AMD EPYC, Intel Xeon).", "melt, quench and vibrations of the glass with PET-MAD, on its energy's gradient, 6 runs (115 atoms): 2,266 to 3,329 s each on 4 vCPUs (AMD EPYC, Intel Xeon).", "r²SCAN relaxation of the glass in our DFT code, 6 runs (115 atoms): 130 to 375 s each on 16 vCPUs (Intel Xeon).", "levels of the glass in our DFT code, once with HSE06 and twice with dielectric-dependent PBE0, 6 runs (115 atoms): 246 to 623 s each on 16 vCPUs (Intel Xeon)."]}